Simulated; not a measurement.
{"formula": "YAlTeO6", "space_group": "P-31c", "property": "point defect", "of": {"defect": "O vacancy"}, "method": {"name": "DD-RSH-CAM supercell at one k-point, with the atoms held where r²SCAN left them after a search in PBEsol, and corrected for its size", "program": "VASP 6.6.1, with our DFT code for the band gap and the permittivities, and pydefect 0.10.1 for the correction", "known_error": "Seven anion vacancies' levels were 0.2 eV from measured ones on average."}, "notes": ["Charges from +2 to 0 were calculated, in a supercell of 72 atoms whose images lie 9.8 Å apart. There, at one mean-value k-point, away from Γ, VASP relaxed six defect structures with PBEsol, and then, with r²SCAN, the best at each charge that the defect held. A relaxation stops, often at its first step in the second functional, once it is predicted to gain under 4 meV more in the first or 8 meV in the second, and that gain is counted. One that runs out of steps may have up to 50 meV left. The size correction (after Kumagai and Oba) uses a static permittivity of 11.0 to 12.0 by axis.", "VASP then ran DD-RSH-CAM on three of the defect's structures and on the perfect cell, with the atoms held. Those are the states that were stable in r²SCAN or might become so, and the hybrid hasn't tested any other charge. The valence-band top is the perfect cell's highest level, moved by r²SCAN's step from its k-point to the true top, and the gap of 7.5 eV is DD-RSH-CAM's by our DFT code. These values leave out spin–orbit coupling, which hardly changes the ground state's gap. DD-RSH-CAM's share of exact exchange falls from 100% at short range to 29% at long range, which is the inverse of the crystal's electronic permittivity, and is half way between at 0.3 Å.", "The remaining notes are on the crystal's structure and ground state.", "The gap in r²SCAN is typically 20 to 30% too narrow, by our tests."], "caution": "Some of these results are doubtful; see the notes after them.", "structure": {"cell": {"a": 5.017, "c": 9.79}, "sites": [["Y", "2b", 0, 0, 0], ["Al", "2c", "1/3", "2/3", 0.25], ["Te", "2d", "2/3", "1/3", 0.25], ["O", "12i", 0.002, 0.3666, 0.1421]], "relaxed_in": "r²SCAN", "starting_structure": "a calculated one from the Alexandria database"}, "values": {"host_band_gap_eV": 7.52, "stable_charges": [2, 1, 0], "further_charges_may_be_stable": true, "transition_levels": [{"charges": "+2/+1", "above_valence_band_eV": 3.54, "below_conduction_band_eV": 3.98}, {"charges": "+1/0", "above_valence_band_eV": 3.72, "below_conduction_band_eV": 3.79}]}, "ground_state": {"method": "r²SCAN", "program": "our DFT code", "energy_above_hull_meV_per_atom": 0, "magnetic_order": "none"}, "notes_on_the_results": {"notes": ["As the Fermi level rises through the gap, the defect's charge goes from +2 to +1, then 0. (+2/+1) lies 3.54 eV above the valence-band top and 3.98 eV below the conduction-band bottom. (+1/0) lies 3.72 eV above the valence-band top and 3.79 eV below the conduction-band bottom. No negative state was found to be stable in the gap.", "Counting from the valence-band top, the study from r²SCAN's energies, in HSE06's gap of 5.6 eV, has (+2/+1) at 2.20 eV; (+1/0) at 2.43 eV. That puts (+2/+1) 3.44 eV and (+1/0) 3.21 eV below HSE06's conduction-band bottom.", "At a charge of +2, its nearest Al (at first 1.91 Å away) moves about 0.25 Å outwards, its nearest Te (at first 1.92 Å away) moves about 0.25 Å outwards, and its nearest Y (at first 2.30 Å away) moves about 0.25 Å outwards. At a charge of +1, with one unpaired electron and 92% of the atoms' spin on one Te and four O, its nearest Al (at first 1.91 Å away) moves about 0.3 Å outwards, its nearest Te (at first 1.92 Å away) moves about 0.05 Å inwards, and its nearest Y (at first 2.30 Å away) moves about 0.3 Å outwards. At a charge of 0, its nearest Al (at first 1.91 Å away) moves about 0.25 Å outwards, its nearest Te (at first 1.92 Å away) moves about 0.25 Å inwards, and its nearest Y (at first 2.30 Å away) moves about 0.25 Å outwards.", "At a charge of +1, DD-RSH-CAM leaves a force of 1.2 eV/Å, net of any in the perfect cell, on an atom, so that state might gain up to some tenths of an eV by relaxing.", "No run was made at a negative charge, since the search stops where PBEsol shows no level of the defect's own for more electrons, so such a state isn't ruled out.", "The charge +1 is stable by only 0.09 eV, which is within this method's error, so it may not be stable at all. In our tests on nine oxides of Zn, Cd or main-group metals, DD-RSH-CAM's gap was always wider than the measured one, by 0.7 eV on average. So this gap may be too wide, and levels may lie nearer one edge or both than is given."]}, "run_times": {"this_property": ["Our DFT code, r²SCAN DFPT permittivity and Born charges with their ground state (18 atoms, 48 k-points, further k-points of its own for the field's response): 13 s on 16 vCPUs (AMD EPYC).", "Our DFT code, RPA@r²SCAN dielectric matrix at one q-point with its ground state (18 atoms, 4 k-points, 890 empty bands, 150 eV screening cutoff): 14 s on 16 vCPUs (AMD EPYC).", "Our DFT code, DD-RSH-CAM single point (18 atoms, 32 k-points): 25 s on 16 vCPUs (Intel Xeon 6975P-C).", "Our DFT code, DD-RSH-CAM's screened stand-in single point with band energies (18 atoms, 32 k-points, bands at 1 k-point): 27 s on 16 vCPUs (AMD EPYC).", "Our DFT code, r²SCAN single point (18 atoms, 48 k-points): 6 s on 4 vCPUs (Intel Xeon 6975P-C).", "Our DFT code, HSE06 single point with band energies (18 atoms, 32 k-points, bands at 1 k-point): 27 s on 16 vCPUs (AMD EPYC).", "Our DFT code, r²SCAN single point with band energies (18 atoms, 108 k-points, bands at 4 k-points): 12 s on 4 vCPUs (Intel Xeon 6975P-C).", "Our DFT code, r²SCAN DFPT Γ-point phonons, permittivity and Born charges with their ground state (18 atoms, 48 k-points, further k-points of its own for the field's response): 51 s on 4 vCPUs (AMD EPYC 9R45).", "pydefect, finite-size charge corrections, 8 runs: 2 to 3 s each on 4 vCPUs (Intel Xeon), summing to 18 s.", "Its runs, timed or not, include those on the perfect crystal, and the semilocal search for the defect's structures."]}}